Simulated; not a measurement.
{"material": "amorphous SiO₂/largely crystalline HfO₂ with an oxide layer of W, at 10.9×10¹⁴ cations/cm²", "family": "thinner and thicker dipole layers between amorphous silica and largely crystalline hafnia", "design": {"dopant": "W", "codopant": null, "share": 50, "cations": 12}, "added_cations_1e14_per_cm2": {"W": 10.88}, "method": "Learned potentials made this structure. NEP89 quenched the two films, and PET-MAD relaxed them, and then, with every mass set to 25 u, melted the middle of the stack at 5000 K, held it at 3200 K for 4.5 ps, cooled it to 1400 K in 9 ps and then to 100 K, and relaxed it. r²SCAN at 500 eV (PAW, Γ point, dipole correction) then relaxed it for up to 12 steps, towards 0.12 eV/Å. Atoms tagged 0 stayed where the potentials put them, and those tagged 2 moved as one body. The undoped stacks' and crystalline oxides' values were calculated beforehand in the DFT code, with the same PAW files. A threshold shift is the vacuum step of a blank, which is the same stack with a layer of HfO₂, less this stack's. Each film's order is measured by the strongest Bragg peak of its outermost 12 cations, which is 1 in a perfect crystal. With only that many atoms, even a glass has a sizeable peak by chance. They are mostly atoms that are held during the melt, so either film can be less ordered nearer the layer. A cell counts only if a chain of bonds to oxygen joins the silica to the hafnia. By our own rule, a bond is within 1.25 times the sum of two covalent radii, or 3.1 Å for Ag, Cd, Hg, Tl, Pb, Bi and Po. This test wasn't applied to the blank's cells, or to those of the check against measurements. The blank's layer has as many cations as this one. What HSE06 adds to the blank is taken from a blank with eight.", "check_against_measurements": "At this dose the method failed its check. With La, Al and Y, mean shifts from the blank were 0.37 V off, where predicting no shift gives 0.29, though the three came out in the measured order. From the stack with no layer, which wasn't the check's zero, they were 0.20 V off. The measured values were interpolated or scaled from other doses, and the other elements and quantities are unchecked at this one. No measured shift was compared for W.", "limits": "There is no silicon channel, gate metal or fixed charge, and the layer was put at the interface by hand. The potentials have no explicit long-range electrostatics. PET-MAD's energies favour large dipoles more than r²SCAN's do, so it probably exaggerates differences between layers. The slab's free faces can set its gap. The melt's height is fixed by an assumed volume for each oxide, which the added thickness mostly repeats.", "zero_of_the_shifts": "The blank only adds HfO₂ to HfO₂, which should shift nothing, yet its vacuum step lies 0.41 ± 0.05 V from that of the stack with no layer, for an unknown cause. So the zero of these shifts is unsure by about that much, and those from the blank were mostly more negative than the measured ones. This layer's mean shift is negative from the blank and positive from the stack with no layer, so the calculation doesn't show which way it moves a threshold.", "threshold_shift_of_all_cells_V": {"mean": -0.392, "standard_error": 0.086, "cells": 108, "mean_from_the_stack_with_no_layer": 0.01}, "r2SCAN": {"vacuum_step_hafnia_less_silica_eV": -0.729, "slab_gap_eV": 2.556, "highest_filled_state_shares": {"O": 0.94, "Si": 0.0, "Hf": 0.04, "W": 0.01}, "lowest_empty_state_shares": {"O": 0.36, "Si": 0.01, "Hf": 0.0, "W": 0.63}, "threshold_shift_V": -1.358, "largest_force_left_eV_per_angstrom": 0.157, "dopants": {"W": {"effective_coordination_number": 4.51, "oxygen_bond_angstrom": 1.83, "share_of_its_oxygens_on_Si": 0.17, "share_of_its_oxygens_on_Hf": 0.4}}, "strongest_Bragg_peak_of_the_outermost": {"Hf": 1.0, "Si": 0.65}, "fewest_bonds_to_cut_to_part_the_films": 6, "Si_O_Si_bridges": 44, "oxygens_on_one_Si": 8, "O_O_bonds": 0}, "structure_from_the_learned_potentials": {"cell_angstrom": [10.5, 10.5, 33.0], "elements": "O O Si O Si O O O O O Si Si O O O O O O O Si O O Si O O O O O Si O O O O Si O Si O Si O O Si O O O Si O O O Si O Si Si Si Si Si O O O O O O O O O Si Si Si Si O Si O Si O O O Hf O O O O O O O Hf Hf O O O O O Hf Hf O O O O O O Hf Hf O O Hf O Hf O O Hf Hf O Hf Hf O O Hf O Hf O O Hf O O O O O O Hf O Hf O O Hf O O O Hf O Hf Hf O O Hf Hf O O O O O O O W W O O W O O O W O W W O W O O O O W O O O O O O O O O O O O O W O O O O W W O W O", "tags": "111011001000011111000100110010101011101010011011010000000011000001111111212212121112222111212211112111111221122112221222212122221122111211222112111111111111111111111111111111111111111111111111", "positions_angstrom": [[2.793, 3.613, 11.932], [10.225, 4.629, 9.608], [1.22, 0.706, 9.375], [2.556, 7.418, 8.81], [2.583, 2.021, 11.874], [6.853, 3.66, 15.352], [2.048, 0.667, 7.984], [3.734, 3.728, 6.05], [1.295, 9.655, 9.908], [0.396, 8.59, 7.766], [4.088, 7.032, 8.46], [5.14, 9.681, 6.931], [4.251, 5.845, 7.373], [3.876, 1.105, 12.056], [3.351, 10.146, 16.55], [7.72, 4.08, 12.835], [0.218, 7.257, 10.021], [0.811, 5.449, 11.812], [7.866, 5.01, 7.661], [4.957, 4.532, 6.734], [5.914, 10.472, 8.133], [10.275, 1.451, 9.291], [1.022, 4.642, 8.624], [4.654, 8.32, 7.67], [8.399, 10.38, 8.804], [6.8, 9.364, 10.546], [7.579, 8.41, 7.962], [7.849, 2.363, 8.4], [7.386, 10.441, 11.667], [9.134, 9.117, 5.889], [1.731, 1.636, 13.232], [1.551, 3.405, 7.712], [7.325, 4.069, 10.065], [1.189, 8.236, 9.114], [8.22, 9.629, 16.702], [10.185, 5.876, 10.694], [10.332, 6.458, 16.826], [7.139, 3.821, 8.48], [3.381, 6.135, 11.751], [9.204, 5.132, 5.518], [2.301, 5.023, 11.31], [6.347, 9.361, 5.856], [3.873, 10.435, 6.258], [2.261, 4.915, 9.669], [5.924, 7.397, 14.025], [7.524, 7.031, 5.775], [5.605, 5.78, 18.031], [1.951, 1.638, 10.467], [2.306, 0.413, 6.4], [0.04, 2.809, 15.458], [7.704, 5.474, 6.112], [7.001, 9.549, 8.956], [0.225, 5.644, 5.906], [2.143, 3.384, 6.17], [7.676, 8.526, 6.336], [5.615, 3.677, 7.951], [6.231, 4.824, 5.706], [2.024, 1.841, 5.666], [4.941, 6.948, 9.831], [8.01, 1.23, 10.882], [0.423, 7.21, 5.45], [0.58, 5.734, 7.499], [1.295, 9.807, 5.734], [1.266, 4.502, 5.341], [0.193, 8.676, 6.174], [4.898, 6.572, 11.41], [7.444, 4.868, 11.44], [8.657, 1.333, 9.365], [8.675, 5.952, 11.276], [7.636, 4.694, 14.337], [6.147, 0.327, 12.604], [4.721, 0.493, 13.282], [9.232, 6.97, 25.824], [4.067, 3.1, 23.892], [7.482, 9.723, 27.598], [5.735, 8.434, 27.218], [4.058, 0.346, 23.954], [2.237, 4.45, 25.635], [7.296, 8.98, 20.412], [3.986, 2.04, 27.657], [2.448, 2.789, 22.003], [0.494, 0.493, 20.081], [9.535, 2.21, 12.913], [9.239, 3.191, 27.222], [0.484, 0.606, 26.124], [5.74, 4.442, 25.638], [0.488, 2.04, 27.651], [7.183, 5.864, 20.271], [9.641, 1.506, 17.997], [8.558, 3.403, 21.996], [9.233, 8.435, 27.217], [9.391, 9.636, 23.423], [3.98, 9.724, 27.592], [7.484, 7.282, 27.645], [4.043, 5.542, 24.019], [4.037, 6.903, 20.143], [2.926, 4.982, 18.454], [7.757, 8.354, 23.348], [7.484, 5.851, 26.118], [9.271, 4.47, 23.47], [7.473, 0.358, 23.995], [0.985, 7.336, 20.024], [5.848, 9.307, 23.594], [0.574, 0.375, 23.96], [0.644, 7.012, 22.129], [3.981, 7.284, 27.644], [3.984, 4.48, 27.59], [2.144, 4.197, 23.486], [3.688, 0.475, 18.42], [0.48, 9.726, 27.589], [3.983, 5.853, 26.118], [7.298, 6.689, 22.154], [7.372, 5.59, 23.925], [7.488, 2.038, 27.659], [3.985, 0.606, 26.13], [0.486, 4.481, 27.586], [7.526, 1.795, 22.352], [5.738, 9.693, 25.64], [2.235, 6.973, 25.82], [5.739, 3.188, 27.225], [2.237, 1.72, 25.836], [7.504, 7.049, 16.832], [5.734, 6.967, 25.828], [2.233, 5.597, 22.064], [2.232, 9.696, 25.634], [9.236, 4.445, 25.635], [2.237, 3.192, 27.22], [5.737, 1.717, 25.843], [3.975, 1.509, 22.245], [0.189, 2.926, 20.418], [9.235, 1.721, 25.838], [7.486, 0.603, 26.131], [0.533, 5.591, 23.961], [10.371, 9.032, 18.114], [2.442, 9.508, 19.208], [2.233, 8.436, 27.214], [2.289, 0.294, 22.046], [3.926, 6.855, 22.362], [0.483, 5.855, 26.113], [7.489, 4.479, 27.593], [9.228, 9.696, 25.638], [2.275, 9.459, 23.566], [0.663, 1.571, 21.985], [0.485, 7.285, 27.64], [5.513, 9.932, 18.536], [1.496, 5.05, 15.273], [5.657, 7.878, 22.094], [6.81, 8.674, 14.48], [6.81, 6.07, 14.203], [10.136, 0.032, 14.663], [0.116, 1.682, 14.1], [6.267, 10.355, 20.143], [7.552, 0.809, 14.928], [0.474, 8.302, 23.74], [5.626, 4.082, 23.581], [5.409, 7.666, 12.494], [0.362, 3.125, 23.4], [5.614, 5.304, 22.189], [3.92, 6.358, 18.466], [5.657, 2.778, 22.103], [0.074, 4.809, 16.155], [9.062, 8.044, 17.002], [10.263, 8.902, 21.425], [7.49, 5.956, 18.514], [1.835, 8.344, 14.964], [8.441, 9.796, 12.737], [4.092, 9.722, 14.038], [9.263, 0.752, 22.192], [8.293, 9.784, 14.666], [7.135, 3.104, 24.021], [3.363, 7.582, 17.202], [8.238, 4.506, 17.993], [9.102, 4.934, 14.964], [2.115, 1.716, 18.274], [8.861, 7.177, 18.788], [9.416, 8.121, 15.197], [5.934, 5.383, 11.623], [4.028, 8.293, 23.902], [9.286, 6.108, 22.137], [4.116, 4.017, 15.783], [4.626, 7.318, 14.975], [4.396, 0.95, 20.254], [0.446, 2.302, 18.753], [7.316, 1.276, 20.194], [0.482, 3.901, 17.742], [5.818, 0.105, 22.033], [4.779, 1.696, 14.406], [3.393, 8.66, 15.53], [0.735, 9.114, 19.71], [5.0, 1.911, 17.308], [5.266, 2.781, 15.783], [2.409, 8.138, 22.039]]}, "structure_after_r2SCAN": {"cell_angstrom": [10.5, 10.5, 33.0], "elements": "O O Si O Si O O O O O Si Si O O O O O O O Si O O Si O O O O O Si O O O O Si O Si O Si O O Si O O O Si O O O Si O Si Si Si Si Si O O O O O O O O O Si Si Si Si O Si O Si O O O Hf O O O O O O O Hf Hf O O O O O Hf Hf O O O O O O Hf Hf O O Hf O Hf O O Hf Hf O Hf Hf O O Hf O Hf O O Hf O O O O O O Hf O Hf O O Hf O O O Hf O Hf Hf O O Hf Hf O O O O O O O W W O O W O O O W O W W O W O O O O W O O O O O O O O O O O O O W O O O O W W O W O", "tags": "111011001000011111000100110010101011101010011011010000000011000001111111212212121112222111212211112111111221122112221222212122221122111211222112111111111111111111111111111111111111111111111111", "positions_angstrom": [[2.74, 3.668, 11.938], [10.22, 4.626, 9.602], [1.221, 0.706, 9.367], [2.556, 7.418, 8.81], [2.601, 2.073, 11.815], [7.003, 3.907, 15.332], [2.048, 0.667, 7.984], [3.734, 3.728, 6.05], [1.296, 9.66, 9.906], [0.396, 8.59, 7.766], [4.088, 7.032, 8.46], [5.14, 9.681, 6.931], [4.251, 5.845, 7.373], [3.962, 1.259, 11.902], [3.59, 10.444, 16.452], [7.763, 4.234, 12.84], [0.211, 7.266, 9.997], [0.779, 5.493, 11.8], [7.866, 5.01, 7.661], [4.957, 4.532, 6.734], [5.914, 10.472, 8.133], [10.285, 1.445, 9.225], [1.022, 4.642, 8.624], [4.654, 8.32, 7.67], [8.395, 10.385, 8.779], [6.841, 9.39, 10.551], [7.579, 8.41, 7.962], [7.849, 2.363, 8.4], [7.424, 10.503, 11.64], [9.134, 9.117, 5.889], [1.81, 1.576, 13.17], [1.551, 3.405, 7.712], [7.285, 4.095, 10.065], [1.189, 8.236, 9.114], [8.197, 9.909, 16.671], [10.164, 5.895, 10.666], [10.476, 6.859, 16.663], [7.139, 3.821, 8.48], [3.361, 6.192, 11.741], [9.204, 5.132, 5.518], [2.275, 5.081, 11.312], [6.347, 9.361, 5.856], [3.873, 10.435, 6.258], [2.25, 4.939, 9.671], [5.91, 7.589, 13.983], [7.524, 7.031, 5.775], [5.726, 6.099, 17.939], [1.924, 1.678, 10.436], [2.306, 0.413, 6.4], [0.283, 3.255, 15.157], [7.704, 5.474, 6.112], [7.001, 9.549, 8.956], [0.225, 5.644, 5.906], [2.143, 3.384, 6.17], [7.676, 8.526, 6.336], [5.615, 3.677, 7.951], [6.231, 4.824, 5.706], [2.024, 1.841, 5.666], [4.948, 6.954, 9.821], [8.059, 1.274, 10.849], [0.423, 7.21, 5.45], [0.58, 5.734, 7.499], [1.295, 9.807, 5.734], [1.266, 4.502, 5.341], [0.193, 8.676, 6.174], [4.884, 6.622, 11.411], [7.427, 4.936, 11.415], [8.677, 1.336, 9.334], [8.64, 6.026, 11.192], [7.728, 4.958, 14.295], [6.176, 0.431, 12.532], [4.752, 0.668, 13.174], [9.423, 7.6, 25.644], [4.268, 3.727, 23.738], [7.673, 10.353, 27.418], [5.926, 9.064, 27.038], [4.253, 0.975, 23.754], [2.428, 5.081, 25.454], [7.537, 9.616, 20.267], [4.177, 2.67, 27.477], [2.643, 3.412, 21.843], [0.651, 1.042, 19.857], [9.738, 2.514, 12.66], [9.43, 3.822, 27.042], [0.675, 1.237, 25.944], [5.931, 5.072, 25.458], [0.679, 2.671, 27.471], [7.292, 6.443, 20.15], [9.742, 1.997, 17.783], [8.79, 4.002, 21.772], [9.424, 9.065, 27.036], [9.564, 10.268, 23.27], [4.17, 10.355, 27.412], [7.674, 7.913, 27.465], [4.229, 6.163, 23.843], [4.208, 7.403, 20.012], [3.058, 5.323, 18.508], [7.933, 8.992, 23.178], [7.675, 6.482, 25.938], [9.423, 5.062, 23.286], [7.654, 0.997, 23.807], [1.109, 7.841, 19.884], [6.015, 9.944, 23.418], [0.757, 1.0, 23.776], [0.812, 7.586, 22.023], [4.172, 7.915, 27.464], [4.175, 5.11, 27.41], [2.333, 4.804, 23.324], [3.826, 0.908, 18.282], [0.671, 10.356, 27.409], [4.174, 6.484, 25.938], [7.48, 7.33, 22.001], [7.539, 6.228, 23.752], [7.679, 2.668, 27.479], [4.176, 1.237, 25.95], [0.677, 5.111, 27.406], [7.725, 2.424, 22.152], [5.929, 10.323, 25.46], [2.426, 7.603, 25.64], [5.93, 3.819, 27.045], [2.428, 2.351, 25.656], [7.67, 7.323, 16.73], [5.925, 7.597, 25.648], [2.413, 6.212, 21.923], [2.423, 10.327, 25.454], [9.427, 5.076, 25.455], [2.428, 3.822, 27.04], [5.928, 2.348, 25.663], [4.153, 2.122, 22.044], [0.411, 3.477, 20.167], [9.426, 2.351, 25.658], [7.677, 1.234, 25.951], [0.7, 6.204, 23.781], [10.492, 9.476, 17.972], [2.584, 9.982, 19.087], [2.424, 9.067, 27.034], [2.456, 0.92, 21.853], [4.096, 7.486, 22.207], [0.674, 6.486, 25.932], [7.68, 5.109, 27.413], [9.419, 10.326, 25.458], [2.439, 10.09, 23.384], [0.833, 2.206, 21.781], [0.676, 7.915, 27.46], [5.676, 10.432, 18.414], [1.671, 5.538, 15.052], [5.829, 8.506, 21.922], [6.764, 8.891, 14.452], [6.831, 6.286, 14.16], [9.958, 0.505, 14.687], [0.188, 1.973, 13.95], [6.468, 10.956, 19.972], [7.353, 1.055, 14.906], [0.645, 8.926, 23.589], [5.818, 4.699, 23.41], [5.4, 7.766, 12.436], [0.544, 3.746, 23.204], [5.79, 5.909, 22.03], [4.052, 6.696, 18.403], [5.847, 3.385, 21.942], [0.265, 5.23, 15.939], [9.205, 8.397, 16.937], [10.431, 9.492, 21.266], [7.622, 6.307, 18.407], [1.83, 8.738, 15.026], [8.474, 9.945, 12.748], [4.073, 9.913, 13.905], [9.452, 1.36, 22.003], [8.199, 10.069, 14.666], [7.391, 3.764, 23.815], [3.424, 7.885, 17.154], [8.379, 4.823, 18.042], [9.198, 5.288, 14.856], [2.23, 2.095, 17.96], [9.035, 7.535, 18.671], [9.453, 8.524, 15.105], [5.913, 5.428, 11.64], [4.198, 8.929, 23.722], [9.445, 6.717, 21.971], [4.268, 4.306, 15.445], [4.6, 7.525, 14.914], [4.556, 1.52, 20.06], [0.598, 2.697, 18.548], [7.483, 1.904, 19.984], [0.685, 4.306, 17.476], [6.007, 0.716, 21.838], [4.825, 1.893, 14.263], [3.445, 8.947, 15.474], [0.872, 9.606, 19.58], [5.08, 2.342, 17.166], [5.38, 3.041, 15.575], [2.557, 8.748, 21.87]]}, "notes_on_the_results": {"note": "This is one small cell. Its step scatters from cell to cell by 0.6 to 1.2 V, depending on the layer, so only the mean of many is a prediction. A state's shares are as the DFT code divides it among the atoms, and another division would give other shares. In 25 of the 108 cells in the mean, cutting 3 bonds or fewer would part the two films. The other 83 have a mean shift of −0.36 ± 0.10 V."}, "run_times": ["melt and quench of 2 cells with the learned potential PET-MAD, 64 runs (192 atoms): 2,823 to 6,207 s each on 4 vCPUs (AMD EPYC, Intel Xeon).", "r²SCAN relaxation, 128 runs (192 atoms): 179 to 1,510 s each on 16 vCPUs (AMD EPYC, Intel Xeon).", "HSE06 single point, 4 runs (192 atoms): 663 to 1,367 s each on 16 vCPUs (AMD EPYC, Intel Xeon)."]}